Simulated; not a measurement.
{"formula": "Mn3Ta2O8", "space_group": "I4_1/a", "property": "the band gap in LAK, TASK, mTASK or HLE17, semilocal stand-ins for a hybrid", "method": {"name": "a meta-GGA made for gaps, starting from the crystal as relaxed in r²SCAN+U (U = 1.7 eV on Mn)", "program": "VASP 6.6.1", "settings": {"functional": "TASK"}, "run_in": "TASK", "in_general": "Each meta-GGA is self-consistent on the ground state's structure and magnetic order, without spin–orbit coupling. Against measured gaps, our mean signed errors for s–p semiconductors and for insulators over 4.5 eV were: TASK +0.1 and −0.5 eV, mTASK +0.4 and +0.5, LAK −0.2 and −2.4, HLE17 −0.3 and −1.7, and r²SCAN −0.6 and −2.5. All were low for oxides with empty d shells, and TASK averaged −0.7 in oxides and fluorides. VASP gives the levels, and our own scripts find the band edges. Any check in GPAW calls Libxc through a wrapper of our own for LAK and HLE17, and makes some of its PAW files afresh."}, "values": {"band_gap_in_TASK_in_eV": 3.1, "excess_of_the_least_direct_gap_over_the_band_gap_in_TASK_in_eV": 0.01}, "structure": {"origin_choice": 2, "cell": {"a": 11.274, "c": 9.83}, "sites": [["Mn", "4a", 0, 0.25, 0.125], ["Mn", "4b", 0, 0.25, 0.625], ["Mn", "16f", 0.1156, 0.0443, 0.4065], ["Ta", "16f", 0.0762, 0.0549, 0.8705], ["O", "16f", 0.0374, 0.3968, 0.0194], ["O", "16f", 0.0504, 0.3785, 0.466], ["O", "16f", 0.062, 0.4472, 0.7534], ["O", "16f", 0.1777, 0.4609, 0.2454]], "relaxed_in": "r²SCAN+U (U = 1.7 eV on Mn)", "starting_structure": "a measured one from the Crystallography Open Database"}, "notes_on_the_results": {"notes": ["Band gap in TASK, by VASP, on the structure and in the magnetic order that r²SCAN+U gave: 3.10 eV, indirect, from the zone-boundary point k = (0.5, 0.5, 0.5) to the zone-boundary point k = (0.5, 0.5, 0). The least direct gap is 3.11 eV, at the zone-boundary point k = (0.5, 0.5, 0). Here k is in the reciprocal axes of the conventional cell.", "Band gap in r²SCAN+U itself, by our DFT code in the ground state: 2.91 eV, indirect, from the zone-boundary point k = (0.5, 0.5, 0.5) to Γ.", "Moments within atomic spheres in TASK: Mn 4.01 to 4.38 μB (r²SCAN+U has 3.96 to 4.30)."]}, "run_times": {"this_calculation": ["VASP, TASK ground state and band-edge search, including its r²SCAN start (52 atoms, 3×3×3 k-mesh, spin-polarised): 5.0 h on 16 vCPUs (Intel Xeon)."]}}